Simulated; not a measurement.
{"formula": "C9H10N4O2", "space_group": "P-1", "property": "relaxed structure and formation energy", "method": {"name": "r²SCAN+rVV10", "program": "dft", "known_error": "On molecular and organic crystals with hydrogen in our tests, none with a Hubbard U, it put 14 formation energies 0.1 eV per atom below their measured enthalpies, and made volumes 5% too small, on average. Its competing phases and elements may have used any of our builds. Put on one zero, their energies agreed within 0.13 meV per atom in nine of ten, but about one magnetic run in fifty ended in another state."}, "notes": ["The hull is built from a list of measured and predicted phases of these elements, in the same method. Most of those were relaxed by a learned potential and then loosely by DFT, which in a few left the potential's cell as it was.", "The formation energy leaves out zero-point energy, which matters with so much hydrogen, and in our tests those of compounds rich in N–H bonds lay 0.06 to 0.19 eV per atom below their measured enthalpies.", "The cohesive energy is relative to free atoms, and not to free molecules.", "An organic compound can lie far above the hull and still keep, since its bonds change only over high barriers.", "The groups are judged by their atoms' distances, and leave out bonds to metals.", "A label such as C1 counts that element's sites, in the structure's order.", "The formation energy is relative to graphite, H₂ molecules, O₂ molecules and N₂ molecules.", "Our list of phases has no other structure of this formula, so none was compared.", "In a crystal of molecules, the gap in r²SCAN+rVV10 was typically 35 to 45% narrower than by G₀W₀ in our tests."], "structure": {"cell": {"a": 4.463, "b": 10.051, "c": 11.313, "alpha": 107.52, "beta": 100.91, "gamma": 100.73}, "sites": [["C", "2i", 0.0085, 0.3523, 0.1229], ["C", "2i", 0.1191, 0.3563, 0.0148], ["C", "2i", 0.1631, 0.464, 0.2456], ["C", "2i", 0.1809, 0.6404, 0.66], ["C", "2i", 0.1934, 0.1974, 0.6282], ["C", "2i", 0.2448, 0.7569, 0.8866], ["C", "2i", 0.3414, 0.7517, 0.776], ["C", "2i", 0.3551, 0.1074, 0.6931], ["C", "2i", 0.4273, 0.318, 0.6137], ["H", "2i", 0.0358, 0.2429, 0.6825], ["H", "2i", 0.0468, 0.1295, 0.532], ["H", "2i", 0.182, 0.0271, 0.7091], ["H", "2i", 0.2551, 0.6351, 0.5732], ["H", "2i", 0.3105, 0.3684, 0.5515], ["H", "2i", 0.3635, 0.8435, 0.977], ["H", "2i", 0.398, 0.7249, 0.4309], ["H", "2i", 0.5173, 0.1749, 0.7863], ["H", "2i", 0.4932, 0.0516, 0.6343], ["H", "2i", 0.495, 0.5765, 0.1849], ["O", "2i", 0.2643, 0.0388, 0.1193], ["O", "2i", 0.2985, 0.1585, 0.3184], ["N", "2i", 0.0641, 0.463, 0.3511], ["N", "2i", 0.2236, 0.3673, 0.931], ["N", "2i", 0.391, 0.1411, 0.2201], ["N", "2i", 0.4085, 0.5713, 0.2609]], "relaxed_in": "r²SCAN+rVV10", "before_relaxation": {"source": "a measured one from the Crystallography Open Database", "space_group": "P-1", "cell": {"a": 4.562, "b": 10.231, "c": 11.433, "alpha": 107.48, "beta": 100.89, "gamma": 101.51}, "sites": [["C", "2i", 0.014, 0.3547, 0.1252], ["C", "2i", 0.1242, 0.359, 0.0165], ["C", "2i", 0.1667, 0.4652, 0.2462], ["C", "2i", 0.1754, 0.6388, 0.6614], ["C", "2i", 0.1959, 0.1985, 0.6288], ["C", "2i", 0.2359, 0.7533, 0.885], ["C", "2i", 0.3317, 0.7484, 0.7761], ["C", "2i", 0.3499, 0.1105, 0.6936], ["C", "2i", 0.427, 0.318, 0.6143], ["H", "2i", 0.0678, 0.2393, 0.6776], ["H", "2i", 0.0688, 0.1374, 0.5463], ["H", "2i", 0.198, 0.0374, 0.7005], ["H", "2i", 0.2238, 0.6272, 0.5821], ["H", "2i", 0.3216, 0.3597, 0.5613], ["H", "2i", 0.3286, 0.8227, 0.9631], ["H", "2i", 0.4251, 0.7197, 0.4241], ["H", "2i", 0.4765, 0.1706, 0.7765], ["H", "2i", 0.4786, 0.069, 0.6452], ["H", "2i", 0.4805, 0.566, 0.1913], ["O", "2i", 0.2783, 0.043, 0.1183], ["O", "2i", 0.311, 0.158, 0.3155], ["N", "2i", 0.0682, 0.4649, 0.3509], ["N", "2i", 0.222, 0.3687, 0.9333], ["N", "2i", 0.4021, 0.143, 0.2188], ["N", "2i", 0.41, 0.5717, 0.2611]]}}, "values": {"formation_energy_eV_per_atom": -0.067, "energy_above_hull_meV_per_atom": 335, "cohesive_energy_eV_per_atom": 4.77, "band_gap_eV": 2.29, "gap_is_direct": true, "least_direct_gap_eV": 2.29, "density_g_per_cm3": 1.49, "volume_Å3_per_atom": 9.18, "magnetic_order": "none", "covalent_groups_of_non_metals_per_formula_unit": {"C9H10N4O2": 1}, "dimensions_of_bonding": 0, "is_polar": false, "nearest_neighbours_Å": {"H–N": 1.02, "C–H": 1.08, "C–N": 1.16, "O–N": 1.23, "C–C": 1.38}, "neighbours": {"C1": "3 C (1 at 1.38, 1 at 1.41 and 1 at 1.44 Å)", "C2": "1 N at 1.16 Å and 1 C at 1.41 Å (N–C–C 176°)", "C3": "2 N at 1.33 and 1.35 Å and 1 C at 1.44 Å", "C4": "1 H at 1.08 Å, 1 N at 1.32 Å and 1 C at 1.40 Å (N–C–C 123°)", "C5": "2 H at 1.09 Å (107° apart) and 2 C at 1.52 Å (C–C–C 113°)", "C6": "1 H at 1.08 Å and 2 C at 1.38 and 1.39 Å (C–C–C 118°)", "C7": "2 C at 1.39 and 1.40 Å and 1 N at 1.44 Å", "C8": "3 H at 1.09 Å and 1 C at 1.52 Å", "C9": "2 H at 1.09 Å (107° apart), 1 N at 1.46 Å and 1 C at 1.52 Å (N–C–C 111°)", "H1, H2, H3, H4, H5, H6, H7, H8 and H9": "1 C at 1.08 to 1.09 Å", "H10": "1 N at 1.02 Å, facing 1 N at 2.10 Å (N–H···N 164°)", "O1 and O2": "1 N at 1.23 Å", "N1": "2 C at 1.32 and 1.35 Å (119° apart)", "N2": "1 C at 1.16 Å", "N3": "2 O at 1.23 Å (124° apart) and 1 C at 1.44 Å", "N4": "1 H at 1.02 Å and 2 C at 1.33 and 1.46 Å (C–N–C 122°)"}, "lowest_mixture_of_other_formulas": [{"formula": "NH4CH2O2N", "space_group": "Ibam", "share_of_atoms": 0.44, "formation_energy_eV_per_atom": -0.731, "structure_is_from": "the Materials Project"}, {"formula": "C", "share_of_atoms": 0.3}, {"formula": "NH3", "space_group": "P2_13", "share_of_atoms": 0.16, "formation_energy_eV_per_atom": -0.365, "structure_is_from": "the Materials Project"}, {"formula": "C3H6N6", "space_group": "P2_1/c", "share_of_atoms": 0.1, "formation_energy_eV_per_atom": -0.23}], "energy_above_that_mixture_meV_per_atom": 335}, "measured": ["Measured at 113 K: a = 4.562 Å, b = 10.231 Å, c = 11.433 Å, α = 107.48°, β = 100.89° and γ = 101.51° (Nakaike et al., Organic & Biomolecular Chemistry, 2009; COD 7150553). The relaxed volume is 4.5% smaller. In the measured cell, the relaxed fractional coordinates put every atom but H within 0.08 Å of its measured place, and every H within 0.23 Å. A measured place of H is often rough, above all where it was found with X-rays, which hardly see H and put it too near the atom that it is bonded to."], "notes_on_the_results": {"notes": ["DFT reaches this structure both by itself and after a learned potential has taken the relaxation's first steps. No distortion of lower symmetry was looked for, except any that an order of spins or orbitals brings, so the crystal may be unstable against one.", "The strongest bonds, judged by their lengths, form separate C₉H₁₀O₂N₄ groups, and the shortest contact between those is H–N at 2.10 Å. Between atoms other than H it is O–O at 3.02 Å.", "No moments survive from a start with parallel spins.", "The band gap is direct, at the zone-boundary point k = (−0.5, 0.5, 0.5). Here k is in the reciprocal axes of the conventional cell."]}, "run_times": {"relaxation_and_ground_state": ["The learned potential PET-MAD, first guess at the structure, which DFT may not use (50 atoms): 35 s on 4 vCPUs (AMD EPYC).", "r²SCAN+rVV10 single point, 2 runs (50 atoms, 24 k-points, spin-polarised): 9 to 10 s each on 16 vCPUs (AMD EPYC).", "r²SCAN+rVV10 relaxation, 5 runs (50 atoms): from 8 s (24 k-points, 2 steps) to 26 s (108 k-points, 2 steps) on 16 vCPUs (AMD EPYC), summing to 88 s.", "r²SCAN+rVV10 single point with band energies, 2 runs (50 atoms, 24 k-points): 8 s (bands at 15 k-points) and 33 s (bands at 93 k-points) on 16 vCPUs.", "Together these used 42 vCPU-minutes."]}}